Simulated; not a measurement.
{"series": "H beside an impurity on one Ga site of In₀.₅Ga₀.₅As (at Ga86) in a stack of Al₂O₃ on cation-terminated In₀.₅Ga₀.₅As(001), by the impurity", "what_changes": "the impurity", "about": "These values are gathered from the members' own records, and the series may have further members that aren't given here. A pair of members is compared in the methods that have both. The methods disagree on it if two put it in opposite orders, each by more than any stated margin, and it's otherwise too close to tell if one is within that margin. Signs are counted likewise. A percentage is null where the mean size is within the margin. Agreement between methods doesn't show that they're right.", "quantities": [{"quantity": "the binding energy against the free atoms or radicals, in eV, with the Fermi level at mid-gap in In₀.₅Ga₀.₅As", "methods_and_checks": ["Plane-wave PAW DFT, with waves that fade out about a cutoff of 510 eV and end at 561, the one k-point (¼, ¼, ¼) and 0.01 eV of Gaussian smearing. The meta-GGA r²SCAN and the screened hybrid HSE06 each relaxed all the atoms, at a fixed lattice. The learned potential PET-MAD proposed the forms. Each defect is in its lowest held charge, and a group such as OH is whole unless a note says otherwise. A layer's band edges are calculated apart, in the same functional on a k-mesh, and lined up by the potential at its inner atoms. They are the bulk material's, and lack a thin layer's confinement, though a monolayer's are those of the lone sheet. A crystal's have r²SCAN's shift from spin–orbit coupling, which nothing else has, and a glass's lie in the tails of its bands. Against 10 measured activation energies of H₂'s reaction with dangling bonds and of the H's loss, with zero-point terms, HSE06 was 0.35 eV off on average (16% of their size). That missed our marks, but beat predicting no change between like cases. The others' mean misses were: HISS 0.36 eV (17%), r²SCAN 0.39 eV (18%). At the Si and Ge of a channel, its barriers counted from H₂ in the gas were on average 0.33 eV too low (21%), and its energies to free an H atom 0.48 eV too high (18%). Some of the measured barriers count from H₂ dissolved in the oxide, which could move that first error by 0.1 eV (6%) either way. Those are all in Si, SiGe, SiC or SiO₂, and no other material's, passivant's or step's energy was checked. r²SCAN's anharmonic X–H stretches were on average 2.6% from 12 measured ones, some of them on free surfaces. That failed our check, as it did no better between like cases than predicting no change. Against 10 measured levels of dangling bonds at Si and SiC under SiO₂, HSE06 was 0.58 eV off on average (28% of the gap). That failed our check, as it did no better between like cases than predicting no change. On Si its +1/0 levels were on average 0.31 eV too low (28%), and its 0/−1 levels 0.13 eV too high (12%). On SiC those of a C adatom over a second-layer C, which may not be the measured centre, were 2.01 eV too high (62%). Against 46 measured levels of main-group defects in bulk crystals, placed in the middle of such stacks' channels, HSE06 gave a value for 43, and was 0.13 eV off on average (7% of the gap). That missed our marks, but beat predicting no change between like cases. Against 24 measured levels of transition metals placed likewise, HSE06 was 0.18 eV off on average (13% of the gap). That passed our check. Against 9 measured levels in insulators, which are less surely assigned, HSE06 gave a value for 7, and was 0.54 eV off on average (8% of the insulator's calculated gap), mostly too low. That missed our marks, but beat predicting no change between like cases. Against 36 measured valence offsets at insulators, HSE06 was 0.73 eV off on average (36% of their size), mostly too low. That missed our marks, but beat predicting no change between like cases. HSE06's isotropic hyperfine couplings were a median of 22% from 9 measured ones. That missed our marks, but beat predicting no change between like cases. For Al₂O₃ on cation-terminated In₀.₅Ga₀.₅As(001), the HSE06 barrier for holes from In₀.₅Ga₀.₅As into amorphous Al₂O₃, as a mean over its interfaces, is 0.50 eV (19%) under one laboratory's measurement. For Al₂O₃ on cation-terminated In₀.₅Ga₀.₅As(001), the HSE06 barrier for electrons from the valence edge of In₀.₅Ga₀.₅As into amorphous Al₂O₃, as a mean over its interfaces, is 0.08 eV (2%) under the median of 2 laboratories' measurements. On Al₂O₃ on cation-terminated In₀.₅Ga₀.₅As(001): The disorder of so small a cell leaves a built-in field of about 0.5 V/nm in the film, in HSE06, which shifts its levels with depth."], "members": [{"member": "As", "note": "At mid-gap HSE06 has the charge +1 when bare, and +1 with the passivant. In HSE06's charge +1 the passivant isn't bonded to As263, as it is in the rest. A level between the two sorts moves the passivant, which may have a barrier. Bare: In charge 0 the atoms ended in different forms in HSE06 and r²SCAN, so part of their difference is one of structure. Bare: In HSE06's charge 0 one of the stack's own H atoms has left its bond (Ga102–H114), which makes another defect. Its energy and levels include that reaction.", "HSE06": 2.06, "HISS": 2.13, "r²SCAN": 2.1}, {"member": "C", "note": "At mid-gap HSE06 has the charge +1 when bare, and 0 with the passivant. Bare: In HSE06 these atoms have left their sites in the clean stack, by up to 1.6 Å: in charge +1, As94; in charge 0 and −1, C263. The energies and levels of such a charge include that rearrangement. Bare: In HSE06's charge +1 the stack has rebonded well beyond the defect, and an atom over 5 Å away has moved by over 1 Å. Its energy and levels include that rearrangement. Bare: In HSE06's charge +2, 0 and −1 one of the stack's own H atoms has left its bond (Ga102–H114), which makes another defect. Its energy and levels include that reaction. With the passivant: In HSE06 these atoms have left their sites in the clean stack, by up to 1.5 Å: in charge 0, −1 and −2, C263. The energies and levels of such a charge include that rearrangement. With the passivant: In HSE06's charge +2 and 0 one of the stack's own H atoms has left its bond (Ga102–H114), which makes another defect. Its energy and levels include that reaction.", "HSE06": 3.29, "HISS": 3.56, "r²SCAN": 3.43}, {"member": "Ge", "note": "At mid-gap HSE06 has the charge +1 when bare, and +2 with the passivant. In HSE06's charge +2 the passivant isn't bonded to Ge263, as it is in the rest. A level between the two sorts moves the passivant, which may have a barrier. Bare: In HSE06's charge 0 the unpaired carrier is diffuse, with 63% of its spin near the defect and at most 12% on any atom, and the level +1/0 lies near or past a band edge. So that may be a shallow state which this small cell confines, and whose depth it can't give. With the passivant: In HSE06's charge +2 the stack has rebonded well beyond the defect, and an atom over 5 Å away has moved by over 1 Å. Its energy and levels include that rearrangement."}, {"member": "Si", "note": "At mid-gap HSE06 has the charge +1 when bare, and +2 with the passivant. In HSE06's charge +2 the passivant isn't bonded to Si263, as it is in the rest. A level between the two sorts moves the passivant, which may have a barrier. Bare: In HSE06's charge 0 and −1 the stack has rebonded well beyond the defect, and an atom over 5 Å away has moved by over 1 Å. Its energy and levels include that rearrangement. With the passivant: In HSE06's charge +2 the stack has rebonded well beyond the defect, and an atom over 5 Å away has moved by over 1 Å. Its energy and levels include that rearrangement."}, {"member": "Zn", "note": "At mid-gap HSE06 has the charge −1 when bare, and 0 with the passivant.", "HSE06": 2.09, "HISS": 2.14, "r²SCAN": 2.12}]}, {"quantity": "the energy that passivation takes up, in eV, with atoms exchanged with their elements and the Fermi level at mid-gap in In₀.₅Ga₀.₅As", "methods_and_checks": ["Plane-wave PAW DFT, with waves that fade out about a cutoff of 510 eV and end at 561, the one k-point (¼, ¼, ¼) and 0.01 eV of Gaussian smearing. The meta-GGA r²SCAN and the screened hybrid HSE06 each relaxed all the atoms, at a fixed lattice. The learned potential PET-MAD proposed the forms. Each defect is in its lowest held charge, and a group such as OH is whole unless a note says otherwise. A layer's band edges are calculated apart, in the same functional on a k-mesh, and lined up by the potential at its inner atoms. They are the bulk material's, and lack a thin layer's confinement, though a monolayer's are those of the lone sheet. A crystal's have r²SCAN's shift from spin–orbit coupling, which nothing else has, and a glass's lie in the tails of its bands. Against 10 measured activation energies of H₂'s reaction with dangling bonds and of the H's loss, with zero-point terms, HSE06 was 0.35 eV off on average (16% of their size). That missed our marks, but beat predicting no change between like cases. The others' mean misses were: HISS 0.36 eV (17%), r²SCAN 0.39 eV (18%). At the Si and Ge of a channel, its barriers counted from H₂ in the gas were on average 0.33 eV too low (21%), and its energies to free an H atom 0.48 eV too high (18%). Some of the measured barriers count from H₂ dissolved in the oxide, which could move that first error by 0.1 eV (6%) either way. Those are all in Si, SiGe, SiC or SiO₂, and no other material's, passivant's or step's energy was checked. r²SCAN's anharmonic X–H stretches were on average 2.6% from 12 measured ones, some of them on free surfaces. That failed our check, as it did no better between like cases than predicting no change. Against 10 measured levels of dangling bonds at Si and SiC under SiO₂, HSE06 was 0.58 eV off on average (28% of the gap). That failed our check, as it did no better between like cases than predicting no change. On Si its +1/0 levels were on average 0.31 eV too low (28%), and its 0/−1 levels 0.13 eV too high (12%). On SiC those of a C adatom over a second-layer C, which may not be the measured centre, were 2.01 eV too high (62%). Against 46 measured levels of main-group defects in bulk crystals, placed in the middle of such stacks' channels, HSE06 gave a value for 43, and was 0.13 eV off on average (7% of the gap). That missed our marks, but beat predicting no change between like cases. Against 24 measured levels of transition metals placed likewise, HSE06 was 0.18 eV off on average (13% of the gap). That passed our check. Against 9 measured levels in insulators, which are less surely assigned, HSE06 gave a value for 7, and was 0.54 eV off on average (8% of the insulator's calculated gap), mostly too low. That missed our marks, but beat predicting no change between like cases. Against 36 measured valence offsets at insulators, HSE06 was 0.73 eV off on average (36% of their size), mostly too low. That missed our marks, but beat predicting no change between like cases. HSE06's isotropic hyperfine couplings were a median of 22% from 9 measured ones. That missed our marks, but beat predicting no change between like cases. For Al₂O₃ on cation-terminated In₀.₅Ga₀.₅As(001), the HSE06 barrier for holes from In₀.₅Ga₀.₅As into amorphous Al₂O₃, as a mean over its interfaces, is 0.50 eV (19%) under one laboratory's measurement. For Al₂O₃ on cation-terminated In₀.₅Ga₀.₅As(001), the HSE06 barrier for electrons from the valence edge of In₀.₅Ga₀.₅As into amorphous Al₂O₃, as a mean over its interfaces, is 0.08 eV (2%) under the median of 2 laboratories' measurements. On Al₂O₃ on cation-terminated In₀.₅Ga₀.₅As(001): The disorder of so small a cell leaves a built-in field of about 0.5 V/nm in the film, in HSE06, which shifts its levels with depth."], "members": [{"member": "As", "note": "At mid-gap HSE06 has the charge +1 when bare, and +1 with the passivant. In HSE06's charge +1 the passivant isn't bonded to As263, as it is in the rest. A level between the two sorts moves the passivant, which may have a barrier. Bare: In charge 0 the atoms ended in different forms in HSE06 and r²SCAN, so part of their difference is one of structure. Bare: In HSE06's charge 0 one of the stack's own H atoms has left its bond (Ga102–H114), which makes another defect. Its energy and levels include that reaction.", "HSE06": 0.2, "HISS": 0.13, "r²SCAN": 0.23}, {"member": "C", "note": "At mid-gap HSE06 has the charge +1 when bare, and 0 with the passivant. Bare: In HSE06 these atoms have left their sites in the clean stack, by up to 1.6 Å: in charge +1, As94; in charge 0 and −1, C263. The energies and levels of such a charge include that rearrangement. Bare: In HSE06's charge +1 the stack has rebonded well beyond the defect, and an atom over 5 Å away has moved by over 1 Å. Its energy and levels include that rearrangement. Bare: In HSE06's charge +2, 0 and −1 one of the stack's own H atoms has left its bond (Ga102–H114), which makes another defect. Its energy and levels include that reaction. With the passivant: In HSE06 these atoms have left their sites in the clean stack, by up to 1.5 Å: in charge 0, −1 and −2, C263. The energies and levels of such a charge include that rearrangement. With the passivant: In HSE06's charge +2 and 0 one of the stack's own H atoms has left its bond (Ga102–H114), which makes another defect. Its energy and levels include that reaction.", "HSE06": -1.02, "HISS": -1.3, "r²SCAN": -1.1}, {"member": "Ge", "note": "At mid-gap HSE06 has the charge +1 when bare, and +2 with the passivant. In HSE06's charge +2 the passivant isn't bonded to Ge263, as it is in the rest. A level between the two sorts moves the passivant, which may have a barrier. Bare: In HSE06's charge 0 the unpaired carrier is diffuse, with 63% of its spin near the defect and at most 12% on any atom, and the level +1/0 lies near or past a band edge. So that may be a shallow state which this small cell confines, and whose depth it can't give. With the passivant: In HSE06's charge +2 the stack has rebonded well beyond the defect, and an atom over 5 Å away has moved by over 1 Å. Its energy and levels include that rearrangement."}, {"member": "Si", "note": "At mid-gap HSE06 has the charge +1 when bare, and +2 with the passivant. In HSE06's charge +2 the passivant isn't bonded to Si263, as it is in the rest. A level between the two sorts moves the passivant, which may have a barrier. Bare: In HSE06's charge 0 and −1 the stack has rebonded well beyond the defect, and an atom over 5 Å away has moved by over 1 Å. Its energy and levels include that rearrangement. With the passivant: In HSE06's charge +2 the stack has rebonded well beyond the defect, and an atom over 5 Å away has moved by over 1 Å. Its energy and levels include that rearrangement.", "r²SCAN": 0.7}, {"member": "Zn", "note": "At mid-gap HSE06 has the charge −1 when bare, and 0 with the passivant.", "HSE06": 0.17, "HISS": 0.12, "r²SCAN": 0.21}]}, {"quantity": "the level +1/0 with the passivant, in eV over the valence edge of In₀.₅Ga₀.₅As", "methods_and_checks": ["Plane-wave PAW DFT, with waves that fade out about a cutoff of 510 eV and end at 561, the one k-point (¼, ¼, ¼) and 0.01 eV of Gaussian smearing. The meta-GGA r²SCAN and the screened hybrid HSE06 each relaxed all the atoms, at a fixed lattice. The learned potential PET-MAD proposed the forms. Each defect is in its lowest held charge, and a group such as OH is whole unless a note says otherwise. A layer's band edges are calculated apart, in the same functional on a k-mesh, and lined up by the potential at its inner atoms. They are the bulk material's, and lack a thin layer's confinement, though a monolayer's are those of the lone sheet. A crystal's have r²SCAN's shift from spin–orbit coupling, which nothing else has, and a glass's lie in the tails of its bands. Against 10 measured activation energies of H₂'s reaction with dangling bonds and of the H's loss, with zero-point terms, HSE06 was 0.35 eV off on average (16% of their size). That missed our marks, but beat predicting no change between like cases. The others' mean misses were: HISS 0.36 eV (17%), r²SCAN 0.39 eV (18%). At the Si and Ge of a channel, its barriers counted from H₂ in the gas were on average 0.33 eV too low (21%), and its energies to free an H atom 0.48 eV too high (18%). Some of the measured barriers count from H₂ dissolved in the oxide, which could move that first error by 0.1 eV (6%) either way. Those are all in Si, SiGe, SiC or SiO₂, and no other material's, passivant's or step's energy was checked. r²SCAN's anharmonic X–H stretches were on average 2.6% from 12 measured ones, some of them on free surfaces. That failed our check, as it did no better between like cases than predicting no change. Against 10 measured levels of dangling bonds at Si and SiC under SiO₂, HSE06 was 0.58 eV off on average (28% of the gap). That failed our check, as it did no better between like cases than predicting no change. On Si its +1/0 levels were on average 0.31 eV too low (28%), and its 0/−1 levels 0.13 eV too high (12%). On SiC those of a C adatom over a second-layer C, which may not be the measured centre, were 2.01 eV too high (62%). Against 46 measured levels of main-group defects in bulk crystals, placed in the middle of such stacks' channels, HSE06 gave a value for 43, and was 0.13 eV off on average (7% of the gap). That missed our marks, but beat predicting no change between like cases. Against 24 measured levels of transition metals placed likewise, HSE06 was 0.18 eV off on average (13% of the gap). That passed our check. Against 9 measured levels in insulators, which are less surely assigned, HSE06 gave a value for 7, and was 0.54 eV off on average (8% of the insulator's calculated gap), mostly too low. That missed our marks, but beat predicting no change between like cases. Against 36 measured valence offsets at insulators, HSE06 was 0.73 eV off on average (36% of their size), mostly too low. That missed our marks, but beat predicting no change between like cases. HSE06's isotropic hyperfine couplings were a median of 22% from 9 measured ones. That missed our marks, but beat predicting no change between like cases. For Al₂O₃ on cation-terminated In₀.₅Ga₀.₅As(001), the HSE06 barrier for holes from In₀.₅Ga₀.₅As into amorphous Al₂O₃, as a mean over its interfaces, is 0.50 eV (19%) under one laboratory's measurement. For Al₂O₃ on cation-terminated In₀.₅Ga₀.₅As(001), the HSE06 barrier for electrons from the valence edge of In₀.₅Ga₀.₅As into amorphous Al₂O₃, as a mean over its interfaces, is 0.08 eV (2%) under the median of 2 laboratories' measurements. On Al₂O₃ on cation-terminated In₀.₅Ga₀.₅As(001): The disorder of so small a cell leaves a built-in field of about 0.5 V/nm in the film, in HSE06, which shifts its levels with depth."], "members": [{"member": "As", "note": "In HSE06 these two charges are never the lowest together. In HSE06's charge +1 the passivant isn't bonded to As263, as it is in the rest. A level between the two sorts moves the passivant, which may have a barrier. Bare: In charge 0 the atoms ended in different forms in HSE06 and r²SCAN, so part of their difference is one of structure. Bare: In HSE06's charge 0 one of the stack's own H atoms has left its bond (Ga102–H114), which makes another defect. Its energy and levels include that reaction.", "HSE06": 0.87, "HISS": 1.08, "TASK": 0.81}, {"member": "C", "note": "In HSE06 these two charges are never the lowest together. Bare: In HSE06 these atoms have left their sites in the clean stack, by up to 1.6 Å: in charge +1, As94; in charge 0 and −1, C263. The energies and levels of such a charge include that rearrangement. Bare: In HSE06's charge +1 the stack has rebonded well beyond the defect, and an atom over 5 Å away has moved by over 1 Å. Its energy and levels include that rearrangement. Bare: In HSE06's charge +2, 0 and −1 one of the stack's own H atoms has left its bond (Ga102–H114), which makes another defect. Its energy and levels include that reaction. With the passivant: In HSE06 these atoms have left their sites in the clean stack, by up to 1.5 Å: in charge 0, −1 and −2, C263. The energies and levels of such a charge include that rearrangement. With the passivant: In HSE06's charge +2 and 0 one of the stack's own H atoms has left its bond (Ga102–H114), which makes another defect. Its energy and levels include that reaction.", "HISS": -0.28, "TASK": -0.72}, {"member": "Ge", "note": "In HSE06 these two charges are never the lowest together. In HSE06's charge +2 the passivant isn't bonded to Ge263, as it is in the rest. A level between the two sorts moves the passivant, which may have a barrier. Bare: In HSE06's charge 0 the unpaired carrier is diffuse, with 63% of its spin near the defect and at most 12% on any atom, and the level +1/0 lies near or past a band edge. So that may be a shallow state which this small cell confines, and whose depth it can't give. With the passivant: In HSE06's charge +2 the stack has rebonded well beyond the defect, and an atom over 5 Å away has moved by over 1 Å. Its energy and levels include that rearrangement.", "HSE06": 0.14, "HISS": 0.35, "TASK": -0.05, "r²SCAN": -0.02}, {"member": "Si", "note": "In HSE06 these two charges are never the lowest together. In HSE06's charge +2 the passivant isn't bonded to Si263, as it is in the rest. A level between the two sorts moves the passivant, which may have a barrier. Bare: In HSE06's charge 0 and −1 the stack has rebonded well beyond the defect, and an atom over 5 Å away has moved by over 1 Å. Its energy and levels include that rearrangement. With the passivant: In HSE06's charge +2 the stack has rebonded well beyond the defect, and an atom over 5 Å away has moved by over 1 Å. Its energy and levels include that rearrangement.", "HSE06": -0.1, "HISS": 0.13, "r²SCAN": -0.28}]}, {"quantity": "the level 0/−1 with the passivant, in eV over the valence edge of In₀.₅Ga₀.₅As", "methods_and_checks": ["Plane-wave PAW DFT, with waves that fade out about a cutoff of 510 eV and end at 561, the one k-point (¼, ¼, ¼) and 0.01 eV of Gaussian smearing. The meta-GGA r²SCAN and the screened hybrid HSE06 each relaxed all the atoms, at a fixed lattice. The learned potential PET-MAD proposed the forms. Each defect is in its lowest held charge, and a group such as OH is whole unless a note says otherwise. A layer's band edges are calculated apart, in the same functional on a k-mesh, and lined up by the potential at its inner atoms. They are the bulk material's, and lack a thin layer's confinement, though a monolayer's are those of the lone sheet. A crystal's have r²SCAN's shift from spin–orbit coupling, which nothing else has, and a glass's lie in the tails of its bands. Against 10 measured activation energies of H₂'s reaction with dangling bonds and of the H's loss, with zero-point terms, HSE06 was 0.35 eV off on average (16% of their size). That missed our marks, but beat predicting no change between like cases. The others' mean misses were: HISS 0.36 eV (17%), r²SCAN 0.39 eV (18%). At the Si and Ge of a channel, its barriers counted from H₂ in the gas were on average 0.33 eV too low (21%), and its energies to free an H atom 0.48 eV too high (18%). Some of the measured barriers count from H₂ dissolved in the oxide, which could move that first error by 0.1 eV (6%) either way. Those are all in Si, SiGe, SiC or SiO₂, and no other material's, passivant's or step's energy was checked. r²SCAN's anharmonic X–H stretches were on average 2.6% from 12 measured ones, some of them on free surfaces. That failed our check, as it did no better between like cases than predicting no change. Against 10 measured levels of dangling bonds at Si and SiC under SiO₂, HSE06 was 0.58 eV off on average (28% of the gap). That failed our check, as it did no better between like cases than predicting no change. On Si its +1/0 levels were on average 0.31 eV too low (28%), and its 0/−1 levels 0.13 eV too high (12%). On SiC those of a C adatom over a second-layer C, which may not be the measured centre, were 2.01 eV too high (62%). Against 46 measured levels of main-group defects in bulk crystals, placed in the middle of such stacks' channels, HSE06 gave a value for 43, and was 0.13 eV off on average (7% of the gap). That missed our marks, but beat predicting no change between like cases. Against 24 measured levels of transition metals placed likewise, HSE06 was 0.18 eV off on average (13% of the gap). That passed our check. Against 9 measured levels in insulators, which are less surely assigned, HSE06 gave a value for 7, and was 0.54 eV off on average (8% of the insulator's calculated gap), mostly too low. That missed our marks, but beat predicting no change between like cases. Against 36 measured valence offsets at insulators, HSE06 was 0.73 eV off on average (36% of their size), mostly too low. That missed our marks, but beat predicting no change between like cases. HSE06's isotropic hyperfine couplings were a median of 22% from 9 measured ones. That missed our marks, but beat predicting no change between like cases. For Al₂O₃ on cation-terminated In₀.₅Ga₀.₅As(001), the HSE06 barrier for holes from In₀.₅Ga₀.₅As into amorphous Al₂O₃, as a mean over its interfaces, is 0.50 eV (19%) under one laboratory's measurement. For Al₂O₃ on cation-terminated In₀.₅Ga₀.₅As(001), the HSE06 barrier for electrons from the valence edge of In₀.₅Ga₀.₅As into amorphous Al₂O₃, as a mean over its interfaces, is 0.08 eV (2%) under the median of 2 laboratories' measurements. On Al₂O₃ on cation-terminated In₀.₅Ga₀.₅As(001): The disorder of so small a cell leaves a built-in field of about 0.5 V/nm in the film, in HSE06, which shifts its levels with depth."], "members": [{"member": "As", "note": "In HSE06 these two charges are never the lowest together. In HSE06's charge +1 the passivant isn't bonded to As263, as it is in the rest. A level between the two sorts moves the passivant, which may have a barrier. Bare: In charge 0 the atoms ended in different forms in HSE06 and r²SCAN, so part of their difference is one of structure. Bare: In HSE06's charge 0 one of the stack's own H atoms has left its bond (Ga102–H114), which makes another defect. Its energy and levels include that reaction.", "HSE06": 0.74, "HISS": 0.91, "r²SCAN": 0.52}, {"member": "C", "note": "In HSE06 these two charges are never the lowest together. Bare: In HSE06 these atoms have left their sites in the clean stack, by up to 1.6 Å: in charge +1, As94; in charge 0 and −1, C263. The energies and levels of such a charge include that rearrangement. Bare: In HSE06's charge +1 the stack has rebonded well beyond the defect, and an atom over 5 Å away has moved by over 1 Å. Its energy and levels include that rearrangement. Bare: In HSE06's charge +2, 0 and −1 one of the stack's own H atoms has left its bond (Ga102–H114), which makes another defect. Its energy and levels include that reaction. With the passivant: In HSE06 these atoms have left their sites in the clean stack, by up to 1.5 Å: in charge 0, −1 and −2, C263. The energies and levels of such a charge include that rearrangement. With the passivant: In HSE06's charge +2 and 0 one of the stack's own H atoms has left its bond (Ga102–H114), which makes another defect. Its energy and levels include that reaction.", "HSE06": 1.95, "HISS": 2.2, "TASK": 2.13}]}, {"quantity": "the level +2/+1 with the passivant, in eV over the valence edge of In₀.₅Ga₀.₅As", "methods_and_checks": ["Plane-wave PAW DFT, with waves that fade out about a cutoff of 510 eV and end at 561, the one k-point (¼, ¼, ¼) and 0.01 eV of Gaussian smearing. The meta-GGA r²SCAN and the screened hybrid HSE06 each relaxed all the atoms, at a fixed lattice. The learned potential PET-MAD proposed the forms. Each defect is in its lowest held charge, and a group such as OH is whole unless a note says otherwise. A layer's band edges are calculated apart, in the same functional on a k-mesh, and lined up by the potential at its inner atoms. They are the bulk material's, and lack a thin layer's confinement, though a monolayer's are those of the lone sheet. A crystal's have r²SCAN's shift from spin–orbit coupling, which nothing else has, and a glass's lie in the tails of its bands. Against 10 measured activation energies of H₂'s reaction with dangling bonds and of the H's loss, with zero-point terms, HSE06 was 0.35 eV off on average (16% of their size). That missed our marks, but beat predicting no change between like cases. The others' mean misses were: HISS 0.36 eV (17%), r²SCAN 0.39 eV (18%). At the Si and Ge of a channel, its barriers counted from H₂ in the gas were on average 0.33 eV too low (21%), and its energies to free an H atom 0.48 eV too high (18%). Some of the measured barriers count from H₂ dissolved in the oxide, which could move that first error by 0.1 eV (6%) either way. Those are all in Si, SiGe, SiC or SiO₂, and no other material's, passivant's or step's energy was checked. r²SCAN's anharmonic X–H stretches were on average 2.6% from 12 measured ones, some of them on free surfaces. That failed our check, as it did no better between like cases than predicting no change. Against 10 measured levels of dangling bonds at Si and SiC under SiO₂, HSE06 was 0.58 eV off on average (28% of the gap). That failed our check, as it did no better between like cases than predicting no change. On Si its +1/0 levels were on average 0.31 eV too low (28%), and its 0/−1 levels 0.13 eV too high (12%). On SiC those of a C adatom over a second-layer C, which may not be the measured centre, were 2.01 eV too high (62%). Against 46 measured levels of main-group defects in bulk crystals, placed in the middle of such stacks' channels, HSE06 gave a value for 43, and was 0.13 eV off on average (7% of the gap). That missed our marks, but beat predicting no change between like cases. Against 24 measured levels of transition metals placed likewise, HSE06 was 0.18 eV off on average (13% of the gap). That passed our check. Against 9 measured levels in insulators, which are less surely assigned, HSE06 gave a value for 7, and was 0.54 eV off on average (8% of the insulator's calculated gap), mostly too low. That missed our marks, but beat predicting no change between like cases. Against 36 measured valence offsets at insulators, HSE06 was 0.73 eV off on average (36% of their size), mostly too low. That missed our marks, but beat predicting no change between like cases. HSE06's isotropic hyperfine couplings were a median of 22% from 9 measured ones. That missed our marks, but beat predicting no change between like cases. For Al₂O₃ on cation-terminated In₀.₅Ga₀.₅As(001), the HSE06 barrier for holes from In₀.₅Ga₀.₅As into amorphous Al₂O₃, as a mean over its interfaces, is 0.50 eV (19%) under one laboratory's measurement. For Al₂O₃ on cation-terminated In₀.₅Ga₀.₅As(001), the HSE06 barrier for electrons from the valence edge of In₀.₅Ga₀.₅As into amorphous Al₂O₃, as a mean over its interfaces, is 0.08 eV (2%) under the median of 2 laboratories' measurements. On Al₂O₃ on cation-terminated In₀.₅Ga₀.₅As(001): The disorder of so small a cell leaves a built-in field of about 0.5 V/nm in the film, in HSE06, which shifts its levels with depth."], "members": [{"member": "C", "note": "In HSE06 these two charges are never the lowest together. Bare: In HSE06 these atoms have left their sites in the clean stack, by up to 1.6 Å: in charge +1, As94; in charge 0 and −1, C263. The energies and levels of such a charge include that rearrangement. Bare: In HSE06's charge +1 the stack has rebonded well beyond the defect, and an atom over 5 Å away has moved by over 1 Å. Its energy and levels include that rearrangement. Bare: In HSE06's charge +2, 0 and −1 one of the stack's own H atoms has left its bond (Ga102–H114), which makes another defect. Its energy and levels include that reaction. With the passivant: In HSE06 these atoms have left their sites in the clean stack, by up to 1.5 Å: in charge 0, −1 and −2, C263. The energies and levels of such a charge include that rearrangement. With the passivant: In HSE06's charge +2 and 0 one of the stack's own H atoms has left its bond (Ga102–H114), which makes another defect. Its energy and levels include that reaction.", "HISS": 0.75, "TASK": 0.49, "r²SCAN": 0.43}, {"member": "Ge", "note": "In HSE06 these two charges are never the lowest together. In HSE06's charge +2 the passivant isn't bonded to Ge263, as it is in the rest. A level between the two sorts moves the passivant, which may have a barrier. Bare: In HSE06's charge 0 the unpaired carrier is diffuse, with 63% of its spin near the defect and at most 12% on any atom, and the level +1/0 lies near or past a band edge. So that may be a shallow state which this small cell confines, and whose depth it can't give. With the passivant: In HSE06's charge +2 the stack has rebonded well beyond the defect, and an atom over 5 Å away has moved by over 1 Å. Its energy and levels include that rearrangement.", "HSE06": 1.0}, {"member": "Si", "note": "In HSE06 these two charges are never the lowest together. In HSE06's charge +2 the passivant isn't bonded to Si263, as it is in the rest. A level between the two sorts moves the passivant, which may have a barrier. Bare: In HSE06's charge 0 and −1 the stack has rebonded well beyond the defect, and an atom over 5 Å away has moved by over 1 Å. Its energy and levels include that rearrangement. With the passivant: In HSE06's charge +2 the stack has rebonded well beyond the defect, and an atom over 5 Å away has moved by over 1 Å. Its energy and levels include that rearrangement.", "TASK": 0.8}]}, {"quantity": "the level +2/0 with the passivant, in eV over the valence edge of In₀.₅Ga₀.₅As", "methods_and_checks": ["Plane-wave PAW DFT, with waves that fade out about a cutoff of 510 eV and end at 561, the one k-point (¼, ¼, ¼) and 0.01 eV of Gaussian smearing. The meta-GGA r²SCAN and the screened hybrid HSE06 each relaxed all the atoms, at a fixed lattice. The learned potential PET-MAD proposed the forms. Each defect is in its lowest held charge, and a group such as OH is whole unless a note says otherwise. A layer's band edges are calculated apart, in the same functional on a k-mesh, and lined up by the potential at its inner atoms. They are the bulk material's, and lack a thin layer's confinement, though a monolayer's are those of the lone sheet. A crystal's have r²SCAN's shift from spin–orbit coupling, which nothing else has, and a glass's lie in the tails of its bands. Against 10 measured activation energies of H₂'s reaction with dangling bonds and of the H's loss, with zero-point terms, HSE06 was 0.35 eV off on average (16% of their size). That missed our marks, but beat predicting no change between like cases. The others' mean misses were: HISS 0.36 eV (17%), r²SCAN 0.39 eV (18%). At the Si and Ge of a channel, its barriers counted from H₂ in the gas were on average 0.33 eV too low (21%), and its energies to free an H atom 0.48 eV too high (18%). Some of the measured barriers count from H₂ dissolved in the oxide, which could move that first error by 0.1 eV (6%) either way. Those are all in Si, SiGe, SiC or SiO₂, and no other material's, passivant's or step's energy was checked. r²SCAN's anharmonic X–H stretches were on average 2.6% from 12 measured ones, some of them on free surfaces. That failed our check, as it did no better between like cases than predicting no change. Against 10 measured levels of dangling bonds at Si and SiC under SiO₂, HSE06 was 0.58 eV off on average (28% of the gap). That failed our check, as it did no better between like cases than predicting no change. On Si its +1/0 levels were on average 0.31 eV too low (28%), and its 0/−1 levels 0.13 eV too high (12%). On SiC those of a C adatom over a second-layer C, which may not be the measured centre, were 2.01 eV too high (62%). Against 46 measured levels of main-group defects in bulk crystals, placed in the middle of such stacks' channels, HSE06 gave a value for 43, and was 0.13 eV off on average (7% of the gap). That missed our marks, but beat predicting no change between like cases. Against 24 measured levels of transition metals placed likewise, HSE06 was 0.18 eV off on average (13% of the gap). That passed our check. Against 9 measured levels in insulators, which are less surely assigned, HSE06 gave a value for 7, and was 0.54 eV off on average (8% of the insulator's calculated gap), mostly too low. That missed our marks, but beat predicting no change between like cases. Against 36 measured valence offsets at insulators, HSE06 was 0.73 eV off on average (36% of their size), mostly too low. That missed our marks, but beat predicting no change between like cases. HSE06's isotropic hyperfine couplings were a median of 22% from 9 measured ones. That missed our marks, but beat predicting no change between like cases. For Al₂O₃ on cation-terminated In₀.₅Ga₀.₅As(001), the HSE06 barrier for holes from In₀.₅Ga₀.₅As into amorphous Al₂O₃, as a mean over its interfaces, is 0.50 eV (19%) under one laboratory's measurement. For Al₂O₃ on cation-terminated In₀.₅Ga₀.₅As(001), the HSE06 barrier for electrons from the valence edge of In₀.₅Ga₀.₅As into amorphous Al₂O₃, as a mean over its interfaces, is 0.08 eV (2%) under the median of 2 laboratories' measurements. On Al₂O₃ on cation-terminated In₀.₅Ga₀.₅As(001): The disorder of so small a cell leaves a built-in field of about 0.5 V/nm in the film, in HSE06, which shifts its levels with depth."], "members": [{"member": "C", "note": "Bare: In HSE06 these atoms have left their sites in the clean stack, by up to 1.6 Å: in charge +1, As94; in charge 0 and −1, C263. The energies and levels of such a charge include that rearrangement. Bare: In HSE06's charge +1 the stack has rebonded well beyond the defect, and an atom over 5 Å away has moved by over 1 Å. Its energy and levels include that rearrangement. Bare: In HSE06's charge +2, 0 and −1 one of the stack's own H atoms has left its bond (Ga102–H114), which makes another defect. Its energy and levels include that reaction. With the passivant: In HSE06 these atoms have left their sites in the clean stack, by up to 1.5 Å: in charge 0, −1 and −2, C263. The energies and levels of such a charge include that rearrangement. With the passivant: In HSE06's charge +2 and 0 one of the stack's own H atoms has left its bond (Ga102–H114), which makes another defect. Its energy and levels include that reaction.", "HSE06": 0.14, "HISS": 0.24, "TASK": -0.12, "r²SCAN": -0.1}, {"member": "Ge", "note": "In HSE06's charge +2 the passivant isn't bonded to Ge263, as it is in the rest. A level between the two sorts moves the passivant, which may have a barrier. Bare: In HSE06's charge 0 the unpaired carrier is diffuse, with 63% of its spin near the defect and at most 12% on any atom, and the level +1/0 lies near or past a band edge. So that may be a shallow state which this small cell confines, and whose depth it can't give. With the passivant: In HSE06's charge +2 the stack has rebonded well beyond the defect, and an atom over 5 Å away has moved by over 1 Å. Its energy and levels include that rearrangement."}, {"member": "Si", "note": "In HSE06's charge +2 the passivant isn't bonded to Si263, as it is in the rest. A level between the two sorts moves the passivant, which may have a barrier. Bare: In HSE06's charge 0 and −1 the stack has rebonded well beyond the defect, and an atom over 5 Å away has moved by over 1 Å. Its energy and levels include that rearrangement. With the passivant: In HSE06's charge +2 the stack has rebonded well beyond the defect, and an atom over 5 Å away has moved by over 1 Å. Its energy and levels include that rearrangement."}]}]}